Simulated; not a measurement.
{"formula": "RbCl", "space_group": "Fm-3m", "property": "band gap under pressure", "method": {"name": "r²SCAN+rVV10, from cells of slightly less and more volume with the shape and atoms relaxed, at 0 K", "program": "dft", "known_error": "In our tests of r²SCAN on nine mostly stiff crystals without moments, the gap's dE/d ln V was on average 1.0 eV from the measured one and its dE/dP 7 meV per GPa, though a soft crystal's error per GPa can be many times that."}, "notes": ["The remaining notes are on the crystal's structure and ground state.", "The gap of a halide in r²SCAN+rVV10 is typically 25 to 35% too narrow, by our tests."], "structure": {"cell": {"a": 6.547}, "sites": [["Rb", "4a", 0, 0, 0], ["Cl", "4b", 0.5, 0.5, 0.5]], "relaxed_in": "r²SCAN+rVV10", "starting_structure": "a measured one from the Crystallography Open Database"}, "values": {"gap_slope_with_pressure_meV_per_GPa": 178, "gap_slope_with_log_volume_eV": -3.31, "least_direct_gap_slope_with_log_volume_eV": -3.31, "hydrostatic_bulk_modulus_GPa": 18.6}, "measured": ["The measured bulk modulus is 18.7 GPa, at 4.2 K (quoted by Doll and Stoll, arXiv:cond-mat/9801031, 1998).", "Another published value of the bulk modulus is 16.2 GPa (quoted by Toher et al., arXiv:1611.05714, 2016).", "Crystals usually soften as they warm, so a modulus that is measured at room temperature tends to lie below the true one at 0 K.", "Measured: bulk modulus 16.3 GPa (rock salt, 298 K, adiabatic, from single-crystal elastic constants, ultrasonic pulse).", "Measured: bulk modulus 15.6 GPa (rocksalt, 293 K).", "Measured: bulk modulus 15.6 GPa (ultrasonic).", "Measured: pressure slope of the gap 160 meV/GPa (NaCl structure, from shift of lowest exciton absorption peak, up to 3 kbar, UV absorption under pressure)."], "ground_state": {"method": "r²SCAN+rVV10", "program": "dft", "energy_above_hull_meV_per_atom": 0, "band_gap_eV": 5.53, "magnetic_order": "none"}, "notes_on_the_results": {"notes": ["With 2% less and more volume (steps of 0.02 in ln V), and the shape and atoms relaxed, the pressure changes by +0.39 and −0.35 GPa, which is a bulk modulus of 18.6 GPa.", "The r²SCAN+rVV10 gap changes by +67 meV when squeezed and by −65 meV when stretched, so dE/d ln V is −3.31 eV and dE/dP is 178.3 meV per GPa.", "The gap stays direct, so the least direct gap has nearly the same slope."]}, "run_times": {"this_property": ["r²SCAN+rVV10 relaxation in a fixed cell, 3 runs (2 atoms, 8×8×8 k-mesh, 1 step): 4 to 5 s each on 4 vCPUs (AMD EPYC), summing to 14 s.", "r²SCAN+rVV10 single point with band energies, 3 runs (2 atoms, 5×5×5 k-mesh, bands at 32 k-points): 5 s each on 4 vCPUs (AMD EPYC), summing to 15 s.", "Together these used 1.9 vCPU-minutes."]}}